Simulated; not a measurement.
{"formula": "Mg2NiCuGe2", "space_group": "Ibam", "property": "orbital make-up of the electronic states", "method": {"name": "r²SCAN, with Löwdin's projections of the states", "program": "our DFT code", "known_error": "In our tests on 61 crystals, our DFT code and VASP agreed within 0.05 eV on a centre and 1 point on a share nine times in ten, but another choice of orbitals often changes a share by 10 to 60% of itself, and typically moves a centre by 0.1 eV, or by 0.3 for an early metal's d and 0.7 for a metal's p."}, "notes": ["Our DFT code projects the states on free atoms' orbitals, made orthogonal by Löwdin's method, and our own script averages over energy, so counts and shares are approximate.", "A shell's centre is the mean energy of the middle 80% of its filled states, over all its element's atoms, and its marks are the means around their 10% and 90% points. Its count includes its share of the bonds, so a formally empty shell has one too.", "Energies are from the Fermi level, and states are counted down to −12 eV, or −17 for Ge 4s and Ge 4p. A shell may have gaps between its marks, so its centre is a mean and needn't be a level. Weight in a distant band can pull a mark far out, and the centre too.", "Densities of states are of both spins, and are converged to about 5%, except beside narrow peaks and in dips. Those at the Fermi level are averaged over about 0.1 eV, so beside a steep edge they take in its tail.", "The rest of the states lies in shells that aren't named, such as most elements' outer s, or in no orbital, as between the atoms. Most metals' empty p shells aren't projected on, so their neighbours' counts and shares take in part of that weight."], "structure": {"cell": {"a": 5.583, "b": 12.309, "c": 5.576}, "sites": [["Mg", "8j", 0.2463, 0.3402, 0], ["Ni", "4a", 0, 0, 0.25], ["Cu", "4b", 0.5, 0, 0.25], ["Ge", "8j", 0.2379, 0.1172, 0]], "relaxed_in": "r²SCAN", "starting_structure": "a calculated one from the Alexandria database"}, "values": {"filled_shells": {"Ni 3d": {"electrons_per_atom": 8.9, "centre_eV": -2.06, "lower_mark_eV": -3.6, "upper_mark_eV": -0.7}, "Cu 3d": {"electrons_per_atom": 9.7, "centre_eV": -3.59, "lower_mark_eV": -4.6, "upper_mark_eV": -2.3}, "Ge 4s": {"electrons_per_atom": 1.6, "centre_eV": -8.97, "lower_mark_eV": -10.6, "upper_mark_eV": -3.7}, "Ge 4p": {"electrons_per_atom": 3.8, "centre_eV": -3.19, "lower_mark_eV": -5.6, "upper_mark_eV": -0.6}}, "states_at_the_fermi_level_per_eV_per_atom": 0.44, "mean_states_per_eV_per_atom_in_ranges_from_the_fermi_level": {"−1.5 to 0 eV": 0.55, "−0.3 to 0 eV": 0.46, "0 to 0.3 eV": 0.37, "0 to 1.5 eV": 0.27}, "shares_at_the_fermi_level_percent": {"Ge 4p": 47, "Ni 3d": 31, "Cu 3d": 5, "Ge 4s": 3, "the rest": 14}, "states_at_the_fermi_level_per_eV_per_atom_of_its_element": {"Ni 3d": 0.8, "Cu 3d": 0.13, "Ge 4s": 0.043, "Ge 4p": 0.62}}, "ground_state": {"method": "r²SCAN", "program": "our DFT code", "energy_above_hull_meV_per_atom": 21, "magnetic_order": "none"}, "notes_on_the_results": {"notes": ["Within 1.5 eV of the Fermi level the density of states, per eV and atom and averaged over about 0.1 eV, is highest (0.71) at −1.10 eV. It stays above half of that from −1.43 to +0.18 eV. Within 1.5 eV of the Fermi level it is lowest (0.19) at +1.20 eV."]}, "run_times": {"this_property": ["Our DFT code, r²SCAN single point with density of states (12 atoms, 7×7×7 k-mesh, 13×13×13 k-mesh for the density of states): 35 s on 16 vCPUs (AMD EPYC)."]}}